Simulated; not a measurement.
{"formula": "Fr2NpO4", "space_group": "I4/mmm", "property": "effective masses", "method": {"name": "r²SCAN without spin–orbit coupling or phonons, as the bare bands' conductivity masses, averaged over each edge's carriers at 300 K", "program": "The DFT code and BoltzTraP2 26.3.1"}, "notes": ["A carrier's mass is the harmonic mean over directions.", "The distance to the next band is the least at one k-point, among the states within 0.1 eV of the edge.", "The masses are averaged over magnetic domains.", "The moments are held in their order, which a real crystal may have lost at 300 K. Another order, even of nearly the same energy, can halve or double a heavy mass.", "Values are capped at 50 mₑ. A heavier mass is only rough, and the interpolation's noise can make it far too light.", "In reality an actinide's 5f bands are much changed by spin–orbit coupling and by correlation, which are left out, so the figures for any edge that is made of them are only a rough guide.", "The remaining notes are on the crystal's structure and ground state.", "Nearly all the compounds of Fr from which the hull is built are copies of like elements' compounds, so a missing competing phase is likelier than usual.", "A partly filled 5f shell has several states in r²SCAN, and a calculation can end in one that is up to 0.1 eV per atom above the lowest, with another gap and another ranking of the magnetic orders.", "The ground state's moments on neptunium are the spins alone, without the orbital moments that spin–orbit coupling brings. The real moments on neptunium, and their order, may be quite different, or they may vanish.", "r²SCAN puts the filled 5f levels of neptunium too high and the empty ones too low, so the real gap may be much wider than r²SCAN's, as it was by 1.5 to 2 eV in our tests of three dioxides.", "With spin–orbit coupling a gap in r²SCAN is usually too narrow, so it needn't be nearer the real one than the gap without.", "r²SCAN can choose the wrong magnetic order, or give one to a crystal that really has none."], "caution": "Some of these results are doubtful; see the notes after them.", "structure": {"cell": {"a": 4.394, "c": 15.556}, "sites": [["Fr", "4e", 0, 0, 0.3456], ["Np", "2a", 0, 0, 0], ["O", "4c", 0, 0.5, 0], ["O", "4e", 0, 0, 0.1217]], "relaxed_in": "r²SCAN", "starting_structure": "a guess, made by putting other elements into another crystal's structure, with its cell estimated from like compounds, by learned potentials and a fit to DFT's volumes"}, "values": {"electron_mass_mₑ": 2.3, "electron_masses_by_direction_mₑ": {"in the ab plane": 1.6, "along c": "over 50"}, "electron_density_of_states_mass_mₑ": 6.7, "effective_density_of_conduction_states_at_300_K_per_cm3": 4.3e+20, "distance_to_the_next_conduction_band_of_its_spin_eV": 0.0, "hole_mass_mₑ": "over 50", "hole_masses_by_direction_mₑ": {"in the ab plane": "over 50", "along c": "over 50"}, "hole_density_of_states_mass_mₑ": 39, "effective_density_of_valence_states_at_300_K_per_cm3": 6e+21, "distance_to_the_next_valence_band_of_its_spin_eV": 0.29}, "ground_state": {"method": "r²SCAN", "program": "dft", "energy_above_hull_meV_per_atom": 0, "magnetic_order": "antiferromagnetic"}, "notes_on_the_results": {"notes": ["Electrons: 1.56 mₑ in the ab plane and 940 along c, with a harmonic mean of 2.34. Their density-of-states mass, with all bands and valleys, is 6.68 mₑ. At the edge's own wavevector, the next band of its spin lies 0.01 eV higher. Among the states within 0.1 eV of the edge, that vertical distance falls to zero.", "Holes: 3700 mₑ in the ab plane and 4200 along c, with a harmonic mean of 3900. Their density-of-states mass, with all bands and valleys, is 38.5 mₑ. At the edge's own wavevector, the next band of its spin lies 0.93 eV lower. Among the states within 0.1 eV of the edge, that vertical distance falls to about 0.29 eV.", "The gap of these bands, 1.66 eV, is well under HSE06's, 3.31, so their edges may be other states than the real ones, or have other shapes.", "The magnetic cell is twice as large as the crystal's primitive cell. That folds the bands, so the next band can be the same one, brought from another wavevector."], "on_the_method": {"known_error": "We have no test on magnets or on bands as narrow as its holes', whose masses depend strongly on the functional, and whose real carriers often hop as small polarons."}}, "run_times": {"this_property": ["r²SCAN single point with band energies, 6 runs (14 atoms, 144 k-points, spin-polarised): from 14 s (bands at 1 k-point) to 89 s (bands at 195 k-points) on 16 vCPUs, summing to 6.6 min.", "BoltzTraP2, band interpolation and Boltzmann transport (14 atoms, 10 bands, 396 irreducible k-points): 5 s on 4 vCPUs (AMD EPYC).", "Together these used 1.8 vCPU-hours."]}}